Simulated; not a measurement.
{"formula": "ZnMoO4", "space_group": "P-1", "property": "elastic stiffness", "method": {"name": "r²SCAN, from the stresses under strains of about 1% with the atoms relaxed, at 0 K", "program": "dft", "known_error": "In our tests of r²SCAN on semiconductors and insulators without moments, the bulk modulus was typically 6% from the measured one (167 crystals), and the shear modulus 4%, mostly too high (57)."}, "notes": ["The constants are the independent ones, in Voigt's notation, with x along a and y in the plane of a and b.", "The first three moduli are a polycrystal's, as Hill's means of Reuss's and Voigt's bounds, and they give the sound speeds and the Debye temperature. The hydrostatic bulk modulus is a single crystal's, in the limit of zero pressure. The minimum conductivity is Cahill's estimate of what vibrations alone would carry in the same solid fully disordered, at high temperature, and isn't the crystal's.", "An elastically stable crystal can still have unstable vibrations.", "The remaining notes are on the crystal's structure and ground state.", "In a wide-gap oxide of Ti, V, Nb, Ta, Mo or W, the gap in r²SCAN is typically 0 to 15% below the measured edge of absorption, by our tests."], "structure": {"cell": {"a": 6.955, "b": 8.34, "c": 9.695, "alpha": 96.58, "beta": 107.02, "gamma": 101.71}, "sites": [["Zn", "2i", 0.0322, 0.1144, 0.2877], ["Zn", "2i", 0.2537, 0.6952, 0.9099], ["Zn", "2i", 0.4662, 0.3056, 0.512], ["Mo", "2i", 0.0226, 0.2964, 0.625], ["Mo", "2i", 0.3003, 0.3969, 0.1602], ["Mo", "2i", 0.4943, 0.0108, 0.2433], ["O", "2i", 0.0221, 0.123, 0.7141], ["O", "2i", 0.0487, 0.2681, 0.1432], ["O", "2i", 0.1425, 0.2723, 0.4837], ["O", "2i", 0.1523, 0.4805, 0.7531], ["O", "2i", 0.2347, 0.7005, 0.4612], ["O", "2i", 0.2546, 0.5619, 0.0725], ["O", "2i", 0.2643, 0.867, 0.7625], ["O", "2i", 0.3396, 0.9048, 0.0699], ["O", "2i", 0.3507, 0.1372, 0.3181], ["O", "2i", 0.441, 0.289, 0.0768], ["O", "2i", 0.4467, 0.4775, 0.3501], ["O", "2i", 0.4501, 0.135, 0.6465]], "relaxed_in": "r²SCAN", "starting_structure": "a measured one from the Crystallography Open Database"}, "values": {"bulk_modulus_GPa": 73.3, "shear_modulus_GPa": 27.5, "young_modulus_GPa": 73.3, "poisson_ratio": 0.33, "elastically_stable": true, "elastic_constants_GPa": {"C11": 130, "C12": 65.8, "C13": 45.7, "C22": 124, "C23": 55.5, "C33": 94.7, "C44": 25.9, "C55": 23.8, "C66": 30.7, "C14": 6.4, "C15": 1.5, "C16": 7.9, "C24": 3.1, "C25": -1.7, "C26": 3.3, "C34": 8.0, "C35": -0.9, "C36": 2.1, "C45": 0.8, "C46": -1.9, "C56": -3.3}, "density_g_per_cm3": 4.34, "hydrostatic_bulk_modulus_GPa": 70.7, "bulk_modulus_bounds_GPa": [70.7, 75.8], "shear_modulus_bounds_GPa": [26.8, 28.2], "universal_anisotropy_index": 0.32, "bulk_over_shear_modulus": 2.66, "young_moduli_along_x_y_z_GPa": [89.2, 76.6, 65.7], "linear_compressibilities_along_x_y_z_per_TPa": [3.99, 2.82, 7.34], "longitudinal_sound_speed_km_per_s": 5.03, "transverse_sound_speed_km_per_s": 2.52, "mean_sound_speed_km_per_s": 2.82, "debye_temperature_K": 346, "minimum_lattice_thermal_conductivity_W_per_m_K": 0.95}, "measured": ["Measured: density 4.34 g/cm³."], "ground_state": {"method": "r²SCAN", "program": "dft", "energy_above_hull_meV_per_atom": 0, "magnetic_order": "none"}, "run_times": {"this_property": ["r²SCAN relaxation in a fixed cell for the elastic constants, 13 runs (36 atoms, 45 k-points): from 68 s to 3.2 min (both of those: 6 steps) on 16 vCPUs, summing to 22 min."]}}